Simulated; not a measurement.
{"material": "C2/m TiO(20-1) on Pm-3m SrMg(100)", "family": "joints between two conductors", "design": {"substrate": "SrMg", "film": "TiO", "fit": 1}, "method": "One abrupt interface between two stoichiometric slabs in vacuum, at 0 K, with the film strained to the substrate. Indices are on the axes of each space group's standard setting. Each crystal was relaxed beforehand in r²SCAN+rVV10 in VASP. The learned potential PET-MAD ranked its faces and endings, and with D3 chose the arrangement, and but for magnetic metals and some other magnets set the film's thinning and inner displacements and each slab's far face, which DFT holds as they are. r²SCAN+rVV10 in our DFT code (PAW, 480 eV, dipole correction) relaxed up to 6 Å on each side of the interface, and the same atoms of each slab alone, for up to three pairs of endings. The values are those of the pair with the highest work of separation less the cost of its two cuts, which is the potential's less what the bare slabs gain in DFT.", "check_against_measurements": {"summary": "The works were compared with published values for 30 pairs. The 6 pairs of solid elements, whose values rest on estimated surface energies, were 0.27 J/m² off (root mean square), but the 24 of a metal on a carbide, nitride or boride, mostly measured as liquid drops and then raised by 28% (the median by which the solid metals' calculated surface energies exceed their liquids' measured surface tensions), were 1.3 J/m² too high on average, and their differences hardly beat predicting none (1.15 against 1.26 J/m²). The work functions of 41 faces, nearly all of elements, were 0.31 eV off, and 0.11 eV too low on average. Works between other compounds, and the distance, are unchecked. About a fifth of the library was added after this comparison: most of its magnets, ordered alloys and semimetals, every crystal of over 24 atoms, and those with Pr, Nd or a noble gas.", "properties": {"work of separation": {"bar": "missed, with an error in a change of 1.18 J/m², against a bar of 0.45 and 1.44 for predicting no change", "least_change_taken_as_resolved": "1.45 J/m²"}, "contact potential": {"bar": "missed, with an error in a change of 0.41 eV, against a bar of 0.30 and 0.82 for predicting no change", "least_change_taken_as_resolved": "0.45 eV"}}}, "warnings": ["Nothing tests how far the two crystals would react in time, or whether this interface could be grown. Other faces, endings or oxygen contents can give very different values."], "substrate": {"formula": "SrMg", "space_group": "Pm-3m", "lattice_lengths_A": [4.179, 4.179, 4.179], "face": "(100)", "cells_in_the_ending": 1, "outer_planes_before_relaxing": "Mg, Sr at 2.1 Å", "on_the_relaxed_bare_face": "each element's outermost atom lies at a depth of 0.0 Å for Mg and 1.9 Å for Sr", "bare_work_function_eV": 3.42}, "film": {"formula": "TiO", "space_group": "C2/m", "lattice_lengths_A": [9.291, 4.128, 5.825], "face": "(20-1)", "cells_in_the_ending": 1, "outer_planes_before_relaxing": "Ti₃O₂, TiO₃ at 2.1 Å, Ti at 2.3 Å", "on_the_relaxed_bare_face": "each element's outermost atom lies at a depth of 0.0 Å for O and 0.4 Å for Ti", "note": "The lattice lengths are the unstrained crystal's, and the bare levels the strained film's.", "bare_work_function_eV": 2.82}, "fit": "2 cells of TiO(20-1) on 3 of SrMg(100), with [010] along [010], in 52.4 Å² and 78 atoms; the film is strained by +1.2% and −0.1% in the plane and −0.9% along its normal", "values": {"work_of_separation_J_per_m2": 1.44, "shortest_distance_across_A": 2.09, "contact_potential_eV": -0.61}, "standard_errors": {}, "definitions": {"work_of_separation_J_per_m2": "The energy to part the interface into two relaxed slabs, with the film still strained.", "shortest_distance_across_A": "The shortest distance between an atom of the substrate and one of the film.", "contact_potential_eV": "The film's work function less the substrate's, on the bare faces that join."}, "search": ["the learned potential PET-MAD, with D3's dispersion, relaxed 32 placings of 4 pairs of endings, and has a work of separation of 1.47 J/m² for this one", "SrMg ends, before relaxing and in one cell of its face, in Mg, Sr at 2.1 Å", "TiO ends, before relaxing and in one cell of its face, in Ti₃O₂, TiO₃ at 2.1 Å, Ti at 2.3 Å"], "other_endings": ["in the same DFT with SrMg ending in Sr, Mg at 2.1 Å and TiO ending in TiO₃, Ti at 0.3 Å, Ti₃O₂ at 2.2 Å, which ranks 0.12 J/m² behind: contact potential −0.22 eV and work of separation 1.30 J/m², with a bare work function of 2.78 eV for SrMg, a bare work function of 2.56 eV for TiO and O–Sr nearest across (its joined cell's furthest atom, of Sr, moved 2.27 Å; less sure, for a rearranged joined cell, the start of a reaction or of mixing and a slab that may have changed form)", "in the same DFT with TiO ending in TiO₃, Ti at 0.3 Å, Ti₃O₂ at 2.2 Å, which ranks 0.19 J/m² behind: contact potential −0.86 eV and work of separation 1.22 J/m², with a bare work function of 2.56 eV for TiO and O–Mg nearest across (its joined cell's furthest atom, of Mg, moved 2.12 Å; less sure, for a rearranged joined cell, the start of a reaction or of mixing and a slab that may have changed form)"], "bonding": "shortest distance across 2.09 Å (O–Mg, the film's atom first); contacts within 1.17 times their covalent radii and 0.7 Å of both atoms' shortest: O–Mg 3.8 per nm² at 2.09–2.15 Å, Ti–Mg 7.6 per nm² at 2.95–3.02 Å", "structure": {"cell_A": [[4.179, 0.0, 0.0], [0.0, 12.537, 0.0], [0.0, 0.0, 35.84]], "symbols": "Sr Mg Sr Mg Sr Mg Sr Mg Sr Mg Sr Mg Sr Mg Sr Mg Sr Mg Ti O O O Ti O Ti Ti Ti O Ti O O O Ti O Ti Ti Ti O Ti O O O Ti O Ti Ti Ti O Ti O O O Ti O Ti Ti Ti O Ti O O O Ti O Ti Ti Ti O Ti O O O Ti O Ti Ti Ti O", "substrate_atoms": 18, "positions_from_the_learned_potential_A": [[4.18, 0.01, 6.76], [2.09, 2.09, 8.83], [4.18, 12.54, 10.89], [2.08, 2.05, 12.96], [4.17, 0.03, 15.04], [2.08, 2.25, 16.56], [4.18, 4.18, 6.76], [2.09, 6.27, 8.83], [4.18, 4.18, 10.89], [2.08, 6.42, 13.08], [4.17, 4.16, 14.85], [2.08, 5.93, 16.61], [4.18, 8.36, 6.76], [2.09, 10.45, 8.83], [4.18, 8.36, 10.89], [2.08, 10.34, 13.14], [4.17, 8.34, 15.44], [2.08, 10.6, 16.7], [4.18, 4.32, 28.98], [2.09, 8.5, 29.06], [4.18, 6.23, 29.05], [2.09, 4.05, 29.08], [4.17, 8.2, 28.93], [0.0, 4.17, 27.02], [4.18, 6.3, 27.01], [2.09, 8.3, 27.02], [2.09, 4.13, 27.01], [2.09, 6.22, 26.92], [0.0, 8.41, 25.07], [4.18, 6.28, 24.93], [2.09, 4.16, 24.95], [2.09, 8.3, 24.94], [2.09, 6.17, 24.81], [0.0, 8.35, 22.95], [2.09, 4.19, 22.94], [4.17, 6.24, 22.9], [2.09, 8.3, 22.87], [0.0, 4.15, 22.87], [2.09, 6.33, 20.86], [2.08, 4.2, 20.89], [2.08, 8.33, 20.82], [4.18, 6.21, 20.85], [2.08, 10.34, 20.72], [2.08, 6.21, 18.74], [2.08, 8.35, 18.77], [4.17, 10.4, 18.78], [4.17, 6.33, 18.8], [4.17, 8.34, 18.66], [2.09, 10.59, 28.98], [4.18, 2.23, 29.06], [2.09, 12.5, 29.05], [4.18, 10.32, 29.08], [2.08, 1.93, 28.93], [2.09, 10.44, 27.02], [2.09, 0.04, 27.01], [4.18, 2.03, 27.02], [0.0, 10.39, 27.01], [4.18, 12.49, 26.92], [2.09, 2.14, 25.07], [2.09, 0.02, 24.93], [4.18, 10.42, 24.95], [0.0, 2.03, 24.94], [0.0, 12.44, 24.81], [2.09, 2.08, 22.96], [0.0, 10.45, 22.92], [2.08, 12.5, 22.9], [0.0, 2.03, 22.88], [2.09, 10.4, 22.84], [0.0, 0.04, 20.91], [4.17, 10.46, 20.84], [4.17, 2.06, 20.86], [2.09, 12.47, 20.86], [4.18, 4.08, 20.76], [4.17, 0.01, 18.81], [4.17, 2.1, 18.84], [2.07, 4.1, 18.9], [2.08, 0.04, 18.81], [2.08, 2.1, 18.71]], "relaxed_positions_A": [[4.18, 0.01, 6.76], [2.09, 2.09, 8.83], [4.18, 12.54, 10.89], [2.09, 2.06, 12.94], [4.18, -0.0, 15.01], [2.09, 2.22, 16.6], [4.18, 4.18, 6.76], [2.09, 6.27, 8.83], [4.18, 4.18, 10.89], [2.09, 6.31, 12.98], [4.18, 4.15, 14.86], [2.09, 6.01, 16.63], [4.18, 8.36, 6.76], [2.09, 10.45, 8.83], [4.18, 8.36, 10.89], [2.09, 10.39, 13.05], [4.18, 8.3, 15.16], [2.09, 10.48, 16.72], [4.17, 4.41, 29.02], [2.08, 8.58, 29.11], [4.17, 6.32, 29.09], [2.08, 4.14, 29.12], [4.17, 8.29, 28.97], [-0.0, 4.25, 27.06], [4.17, 6.39, 27.05], [2.08, 8.38, 27.06], [2.09, 4.21, 27.05], [2.08, 6.3, 26.96], [-0.0, 8.5, 25.11], [4.17, 6.37, 24.98], [2.08, 4.24, 24.99], [2.09, 8.39, 24.98], [2.09, 6.26, 24.85], [-0.0, 8.41, 23.0], [2.08, 4.26, 22.99], [4.17, 6.31, 22.94], [2.09, 8.33, 22.93], [-0.0, 4.2, 22.88], [2.08, 6.37, 20.88], [2.09, 4.25, 20.95], [2.09, 8.35, 20.88], [4.17, 6.2, 20.91], [2.08, 10.32, 20.75], [2.09, 6.22, 18.77], [2.08, 8.34, 18.85], [4.17, 10.38, 18.89], [4.17, 6.28, 18.87], [4.17, 8.33, 18.76], [2.08, 10.67, 29.02], [4.17, 2.32, 29.11], [2.08, 12.59, 29.09], [4.17, 10.41, 29.12], [2.08, 2.02, 28.97], [2.09, 10.52, 27.06], [2.08, 0.12, 27.05], [4.17, 2.11, 27.06], [-0.0, 10.48, 27.05], [4.17, 12.57, 26.96], [2.09, 2.23, 25.11], [2.08, 0.1, 24.98], [4.17, 10.51, 24.99], [-0.0, 2.12, 24.98], [-0.0, 12.53, 24.85], [2.09, 2.14, 23.01], [-0.0, 10.53, 22.99], [2.09, 12.57, 22.94], [-0.0, 2.07, 22.95], [2.09, 10.46, 22.88], [-0.0, 0.1, 20.97], [4.17, 10.52, 20.92], [4.18, 2.08, 20.91], [2.09, 12.45, 20.91], [4.17, 4.06, 20.75], [4.17, -0.02, 18.88], [4.17, 2.09, 18.91], [2.09, 4.11, 18.95], [2.08, -0.04, 18.87], [2.08, 2.07, 18.68]], "largest_force_eV_per_A": 0.059}, "run_times": ["structure search with the learned potential PET-MAD and D3 (78 atoms): 182 s on 16 vCPUs (AMD EPYC).", "r²SCAN+rVV10 relaxation of a slab in our DFT code, 3 runs (60 to 78 atoms): 64 to 292 s each on 16 vCPUs (AMD EPYC, Intel Xeon).", "r²SCAN+rVV10 single point of a slab in our DFT code, 3 runs (60 to 78 atoms): 53 to 129 s each on 16 vCPUs (AMD EPYC).", "r²SCAN+rVV10 relaxation of a slab in our DFT code, 4 runs (18 to 78 atoms): 26 to 601 s each on 16 vCPUs (AMD EPYC).", "r²SCAN+rVV10 single point of a slab in our DFT code, 4 runs (18 to 78 atoms): 28 to 716 s each on 16 vCPUs (AMD EPYC, Intel Xeon)."]}